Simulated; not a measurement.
{"formula": "Ba2LaNbO6", "space_group": "R-3", "property": "electric field gradients and quadrupole couplings", "method": {"name": "r²SCAN", "program": "dft", "known_error": "In our tests on 74 crystals, 83 quadrupole couplings of various elements lay typically 10% from the measured ones, and within 25% four times in five, though small ones can be far off."}, "notes": ["The gradients are for atoms at rest. Vzz is the tensor's principal value of largest size. A coupling is the size of eQVzz/h, for the isotope's tabulated quadrupole moment Q (Stone, IAEA, INDC(NDS)-0833, 2021).", "The remaining notes are on the crystal's structure and ground state.", "In a wide-gap oxide of Ti, V, Nb, Ta, Mo or W, the gap in r²SCAN is typically 0 to 15% below the measured edge of absorption, by our tests."], "structure": {"cell": {"a": 6.159, "c": 14.791}, "sites": [["Ba", "6c", 0, 0, 0.2526], ["La", "3a", 0, 0, 0], ["Nb", "3b", 0, 0, 0.5], ["O", "18f", 0.034, 0.456, 0.2446]], "relaxed_in": "r²SCAN", "starting_structure": "a guess, made by putting other elements into another crystal's structure, and relaxing or resizing it with learned potentials"}, "values": {"sites": {"Ba": {"Vzz_1e21_V_per_m2": 5.96, "asymmetry": 0.0, "isotope": "137Ba", "quadrupole_coupling_size_MHz": 34.0, "highest_NQR_line_MHz": 17.0}, "La": {"Vzz_1e21_V_per_m2": 7.27, "asymmetry": 0.0, "isotope": "139La", "quadrupole_coupling_size_MHz": 36.2, "highest_NQR_line_MHz": 7.76}, "Nb": {"Vzz_1e21_V_per_m2": 0.63, "asymmetry": 0.0, "Vzz_axis": "along c", "isotope": "93Nb", "quadrupole_coupling_size_MHz": 4.86, "highest_NQR_line_MHz": 0.809}, "O": {"Vzz_1e21_V_per_m2": -1.44, "asymmetry": 0.73, "isotope": "17O", "quadrupole_coupling_size_MHz": 0.889, "highest_NQR_line_MHz": 0.246}}}, "ground_state": {"method": "r²SCAN", "program": "dft", "energy_above_hull_meV_per_atom": 0, "magnetic_order": "none"}, "notes_on_the_results": {"notes": ["By Löwdin's projections, Nb's d orbitals hold 3.04 electrons, and dxy + dx²−y² − (dxz + dyz)/2 − dz² is 0.00, with z along the axis of Vzz. These counts move charge from anions to cations, so they compare only between sites with like neighbours, and to about 0.03 electron. A positive imbalance makes Vzz more positive, but uneven p orbitals, which aren't counted, often outweigh it."]}, "run_times": {"this_property": ["r²SCAN single point with electric field gradients (10 atoms, 6×6×6 k-mesh): 11 s on 4 vCPUs (AMD EPYC).", "r²SCAN single point (10 atoms, 6×6×6 k-mesh): 12 s on 4 vCPUs (AMD EPYC).", "Together these used 92 vCPU-seconds."]}}